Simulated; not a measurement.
{"material": "RhO₂ on Si(001)", "family": "metallic compounds on silicon and germanium", "design": {"semiconductor": "Si", "face": "(001)", "contact": "RhO2"}, "name": "RhO₂ on Si(001)", "semiconductor": "Si", "semiconductor_face": "(001)", "contact": "RhO2", "contact_structure": "relaxed from COD 1538934", "contact_space_group": "P4_2/mnm", "spin": "none, so any magnetic order is left out", "terminating_element": null, "segregated_element": null, "method": "Periodic cells of alternating semiconductor and contact, each with two interfaces and its own orientation of the contact, which takes the strain. The learned potential PET-MAD chose each cell's endings and arrangement. Our DFT code then relaxed all but the semiconductor's middle in r²SCAN (PAW, 480 eV). A barrier joins r²SCAN's Fermi level to the bulk's HSE06 band edges through the electrostatic potential in that middle, with spin–orbit coupling in the valence edge. It and the interface energy are means of the cell's two interfaces. The interface energy is against the bulk semiconductor and the strained contact, whose strain energy is the learned potential's, at the chemical potentials given, which are in the middle of any range that is left free, and against the pure element for any added atoms. That with no reservoir has each cell at the potentials that favour it least, of those that the two crystals allow. A relaxation has settled once its forces are under 0.12 eV/Å and the next step promises under 0.03 eV, or once they are under 0.35 eV/Å and two steps have gained under 0.03 eV.", "check_against_measurements": {"summary": "This method failed its comparison with measurements on such contacts. Against published barriers of 12 compound contacts on Si and Ge, half of them sputtered nitrides and most with one reading, it was 0.30 eV off (root mean square). The difference between two contacts was 0.36 eV off, which is worse than the 0.26 eV of predicting none, and had the right sign in only 7 of 18 pairs that differ by 0.2 eV or more. Three of the nitrides, including the worst miss, had an amorphous layer at the interface, which the calculation lacks, but it fails without them too. SiGe and interface energies are unchecked. So these values are this method's, and aren't known to be a real contact's.", "properties": {}}, "notes": ["every interface is clean and at 0 K; the search lets the outer 3 to 4 Å of each crystal mix, which for a reactive metal can take up most or all of the contact, as that may be only 11 Å thick", "the search is short and can miss the lowest arrangement, and the barriers have no image lowering or band bending", "the k-mesh is shifted to leave out the zone's centre, so states at a band's very edge aren't sampled; a negative barrier means that the Fermi level lies in the band, and its size is rough", "VASP supplied the band edges' small steps from the k-mesh to the true extrema, and the spin–orbit shift"], "caution": "Some of these results are doubtful; see the notes after them.", "electron_barrier_eV": 0.62, "hole_barrier_eV": 0.5, "hse06_band_gap_eV": 1.12, "interface_energy_J_per_m2": -6.51, "interface_energy_with_no_reservoir_J_per_m2": -5.69, "values_are": "means over the cells", "cells_without_a_result": 0, "barrier_standard_error_eV": 0.24, "barrier_standard_error_is": "from the difference between a cell's two interfaces", "chemical_potentials_against_the_elements_eV": {"Si": 0.0, "Rh": -1.43, "O": -0.71}, "cells": [{"contact_face": "(100)", "contact_strains_percent": [0.0, -6.6], "area_angstrom2": 103.6, "formula": "O96Rh40Si135", "electron_barrier_eV": 0.69, "hole_barrier_eV": 0.43, "interface_energy_J_per_m2": -6.45, "rough_electron_barriers_at_the_semiconductors_upper_and_lower_faces_from_the_field_in_its_middle_eV": [0.99, 0.39], "k_mesh": [6, 2, 1], "largest_force_eV_per_angstrom": 0.669, "relaxation_settled": false, "thickest_mixed_layer_angstrom": 4.3, "contact_atoms": 136, "contact_atoms_over_3.6_angstrom_from_the_semiconductors": 59, "structure_from_the_learned_potential": {"lattice_angstrom": [[3.846, 3.846, 0.0], [-15.386, 11.539, 0.0], [1.901, 1.987, 40.464]], "species": ["Rh", "Rh", "Rh", "O", "O", "O", "O", "O", "O", "O", "Rh", "O", "O", "O", "Rh", "O", "Rh", "Rh", "Rh", "Si", "Si", "O", "O", "O", "O", "O", "O", "O", "O", "O", "O", "Si", "Si", "O", "Si", "O", "Si", "O", "O", "Si", "Si", "Si", "O", "O", "O", "O", "O", "O", "O", "Si", "Si", "Si", "Si", "Si", "Si", "Si", "Si", "Si", "Si", "Si", "Si", "Si", "Si", "Si", "Si", "Si", "Si", "Si", "Si", "Si", "Si", "Si", "Si", "Si", "Si", "Si", "Si", "Si", "Si", "Si", "Si", "Si", "Si", "Si", "Si", "Si", "Si", "Si", "Si", "Si", "Si", "Si", "Si", "Si", "Si", "Si", "Si", "Si", "Si", "Si", "Si", "Si", "Si", "Si", "Si", "Si", "Si", "Si", "Si", "Si", "Si", "Si", "Si", "Si", "Si", "Si", "Si", "Si", "Si", "Si", "Si", "Si", "Si", "Si", "Si", "Si", "Si", "Si", "Si", "Si", "Si", "Si", "Si", "Si", "Si", "Si", "Si", "Si", "Si", "Si", "Si", "Si", "Si", "Si", "Si", "Si", "Si", "Si", "Si", "Si", "Si", "Si", "Si", "Si", "Si", "Si", "Si", "Si", "Si", "Si", "Si", "Si", "O", "O", "Si", "Si", "Si", "Si", "Si", "Si", "O", "O", "O", "O", "O", "Si", "O", "O", "Si", "O", "O", "O", "Si", "Si", "Si", "Si", "O", "O", "O", "O", "O", "O", "O", "O", "O", "Rh", "O", "Si", "Rh", "Rh", "Rh", "Rh", "Rh", "O", "O", "O", "Rh", "Rh", "O", "O", "O", "O", "O", "O", "O", "Rh", "Rh", "Rh", "Rh", "Rh", "Rh", "Rh", "Rh", "O", "O", "O", "O", "O", "O", "O", "O", "O", "O", "O", "O", "O", "O", "O", "O", "Rh", "Rh", "Rh", "Rh", "Rh", "Rh", "Rh", "Rh", "O", "O", "O", "O", "O", "O", "O", "O", "O", "O", "O", "O", "O", "O", "O", "O", "Rh", "Rh", "Rh", "Rh", "Rh", "Rh", "Rh", "Rh"], "cartesian_positions_angstrom": [[-6.176, 10.806, -17.19], [-0.936, 5.898, -17.191], [-14.141, 12.356, -17.158], [-7.017, 5.312, -16.63], [0.029, 2.058, -16.229], [-3.974, 5.155, -16.65], [-1.178, 4.288, -16.188], [1.894, 3.884, -16.227], [-8.429, 7.648, -16.254], [-3.179, 2.609, -16.105], [-3.303, 6.969, -16.525], [-12.657, 11.69, -15.085], [-5.555, 7.714, -15.919], [-9.801, 10.371, -15.598], [2.458, 1.986, -15.394], [-9.552, 12.944, -15.364], [-1.611, 1.713, -15.254], [-7.212, 6.688, -15.153], [-14.339, 10.856, -14.912], [-9.597, 11.536, -14.515], [-4.884, 7.956, -14.459], [-3.338, 7.094, -14.356], [-11.86, 13.958, -13.684], [0.074, 1.006, -14.121], [-4.778, 9.493, -14.136], [-8.229, 11.291, -13.625], [-10.721, 11.581, -13.294], [-3.851, 4.413, -13.619], [-7.522, 7.954, -13.638], [-5.466, 6.641, -13.535], [0.654, 5.662, -13.319], [-3.985, 5.98, -13.286], [-11.746, 12.672, -12.704], [-1.443, 3.867, -12.888], [0.709, 1.537, -12.741], [1.026, 3.151, -12.706], [-2.979, 3.356, -12.744], [-5.925, 11.342, -12.324], [-13.304, 12.256, -12.377], [-8.164, 7.247, -12.347], [0.037, 4.395, -12.398], [-7.514, 11.297, -12.178], [-3.925, 9.598, -11.732], [-3.492, 6.195, -11.776], [-11.157, 13.203, -11.295], [-0.355, 1.346, -11.535], [-7.983, 12.676, -11.363], [-3.494, 3.294, -11.204], [-7.63, 8.108, -11.028], [-7.683, 9.63, -10.46], [0.052, 5.703, -10.359], [-3.841, 9.065, -10.18], [-11.52, 13.978, -9.896], [-3.772, 6.603, -10.184], [-0.086, 1.016, -9.944], [-11.624, 9.566, -9.947], [-5.798, 9.636, -8.946], [-5.726, 5.828, -8.966], [-9.543, 9.685, -8.947], [-13.523, 13.394, -8.816], [-1.885, 5.854, -8.956], [-1.989, 1.779, -8.82], [-9.646, 13.541, -8.621], [-9.585, 7.71, -7.568], [-1.938, 3.855, -7.602], [-5.81, 7.721, -7.539], [-1.837, 7.754, -7.534], [-9.596, 11.512, -7.455], [1.821, 3.769, -7.42], [-13.423, 11.599, -7.329], [-7.646, 11.537, -6.142], [-3.834, 7.706, -6.182], [-7.695, 7.696, -6.137], [-0.084, 3.837, -6.11], [-3.808, 3.855, -6.14], [-11.489, 11.543, -6.062], [-0.044, -0.006, -6.101], [-11.539, 9.616, -4.76], [-3.846, 9.616, -4.76], [-7.693, 9.616, -4.76], [0.0, 5.77, -4.76], [-3.846, 5.77, -4.76], [-11.539, 13.462, -4.76], [0.0, 1.923, -4.76], [-5.77, 9.616, -3.4], [-1.923, 5.77, -3.4], [-5.77, 5.77, -3.4], [1.923, 1.923, -3.4], [-1.923, 1.923, -3.4], [-9.616, 9.616, -3.4], [-9.616, 13.462, -3.4], [-9.616, 7.693, -2.04], [-1.923, 7.693, -2.04], [-5.77, 7.693, -2.04], [1.923, 3.846, -2.04], [-1.923, 3.846, -2.04], [-9.616, 11.539, -2.04], [-13.462, 11.539, -2.04], [-3.846, 7.693, -0.68], [0.0, 3.846, -0.68], [-3.846, 3.846, -0.68], [-11.539, 11.539, -0.68], [0.0, 0.0, -0.68], [-7.693, 7.693, -0.68], [-7.693, 11.539, -0.68], [-3.846, 9.616, 0.68], [0.0, 5.77, 0.68], [-3.846, 5.77, 0.68], [-11.539, 13.462, 0.68], [0.0, 1.923, 0.68], [-7.693, 9.616, 0.68], [-11.539, 9.616, 0.68], [-1.923, 5.77, 2.04], [1.923, 1.923, 2.04], [-1.923, 1.923, 2.04], [-9.616, 9.616, 2.04], [-9.616, 13.462, 2.04], [-5.77, 5.77, 2.04], [-5.77, 9.616, 2.04], [-1.923, 7.693, 3.4], [1.923, 3.846, 3.4], [-1.923, 3.846, 3.4], [-9.616, 11.539, 3.4], [-13.462, 11.539, 3.4], [-5.77, 7.693, 3.4], [-9.616, 7.693, 3.4], [0.0, 3.846, 4.76], [-11.539, 11.539, 4.76], [0.0, 0.0, 4.76], [-7.693, 7.693, 4.76], [-7.693, 11.539, 4.76], [-3.846, 3.846, 4.76], [-3.846, 7.693, 4.76], [0.012, 5.764, 6.139], [-11.551, 13.437, 6.143], [-0.097, 1.921, 6.089], [-7.659, 9.628, 6.15], [-11.501, 9.615, 6.1], [-3.876, 5.769, 6.118], [-3.807, 9.635, 6.136], [-13.587, 13.396, 7.396], [-1.945, 5.789, 7.435], [-9.553, 13.403, 7.456], [-9.603, 9.604, 7.5], [-5.706, 9.708, 7.515], [-5.754, 5.776, 7.553], [-1.94, 1.905, 7.578], [-13.565, 11.49, 8.769], [1.842, 3.693, 8.843], [-1.986, 3.944, 8.857], [-5.649, 7.784, 8.837], [-9.52, 11.501, 8.868], [-1.94, 7.621, 8.898], [-9.55, 7.77, 8.974], [-11.586, 12.155, 9.833], [-0.074, 3.83, 10.214], [-11.623, 14.722, 10.153], [-7.513, 7.87, 10.228], [-3.877, 3.837, 10.286], [-3.821, 7.649, 10.349], [-7.628, 11.435, 10.418], [-0.746, 1.841, 11.222], [-11.798, 11.474, 11.316], [-8.067, 12.759, 11.316], [-7.02, 5.908, 11.367], [0.659, 5.751, 11.5], [-4.631, 5.675, 11.652], [-7.123, 9.594, 11.898], [-11.431, 10.179, 12.19], [-11.687, 13.994, 12.48], [-13.233, 13.59, 12.798], [-9.91, 9.97, 12.575], [-7.744, 6.416, 12.782], [0.122, 5.852, 13.042], [-4.476, 7.885, 13.087], [0.64, 1.484, 13.02], [-10.716, 12.831, 13.107], [-14.883, 11.418, 13.254], [-5.164, 9.343, 13.285], [-4.465, 5.416, 13.284], [-2.351, 6.492, 13.684], [-12.256, 10.277, 13.595], [-8.672, 10.024, 13.65], [-9.456, 12.965, 14.117], [-0.984, 5.864, 14.223], [-3.922, 6.85, 14.25], [-8.645, 11.59, 14.162], [0.176, 1.917, 14.544], [1.908, 4.273, 14.785], [-1.095, 4.356, 14.824], [-5.732, 9.522, 14.763], [-8.949, 9.151, 14.982], [-5.432, 6.78, 15.148], [-3.311, 7.808, 15.566], [-0.541, 6.762, 15.521], [-5.094, 4.888, 15.464], [-9.889, 13.601, 15.54], [-0.833, 1.147, 15.634], [0.468, 3.452, 15.872], [-12.177, 11.001, 15.88], [-2.789, 4.008, 15.956], [-11.796, 13.577, 16.229], [-5.143, 8.448, 16.365], [-1.254, 2.506, 16.516], [1.713, 2.125, 16.657], [-0.194, 0.241, 16.852], [-7.83, 8.855, 16.698], [-10.417, 9.317, 16.802], [-8.248, 6.288, 17.037], [-10.112, 11.193, 17.12], [-2.197, 5.204, 17.258], [-7.296, 10.716, 17.08], [0.67, 4.612, 17.399], [-5.169, 5.385, 17.312], [-12.815, 11.287, 17.642], [-8.518, 11.808, 18.196], [-9.467, 7.371, 18.06], [-11.309, 12.258, 18.364], [-14.144, 12.65, 18.259], [-0.621, 5.878, 18.115], [-1.571, 1.534, 18.273], [-3.547, 6.34, 18.012], [-6.503, 6.726, 17.937], [-7.698, 8.184, 18.586], [-4.863, 7.728, 18.44], [-10.693, 8.821, 18.79], [-9.697, 13.063, 19.097], [0.002, 2.43, 18.979], [-12.582, 13.487, 19.059], [-2.829, 2.9, 18.822], [-1.895, 7.213, 18.748], [-8.786, 10.575, 19.711], [-5.929, 10.083, 19.627], [-11.581, 11.141, 20.036], [-14.463, 11.532, 19.867], [-0.919, 4.921, 19.746], [1.944, 4.376, 19.864], [-3.848, 5.368, 19.65], [-6.801, 5.707, 19.558], [-7.536, 9.218, 20.29], [-4.619, 8.771, 20.259], [-10.342, 9.812, 20.643], [-13.213, 10.293, 20.737], [0.283, 3.591, 20.564], [-12.249, 14.598, 20.568], [-2.579, 4.074, 20.36], [-5.498, 4.49, 20.37], [-9.125, 8.452, 21.513], [-6.283, 7.906, 21.031], [-8.117, 12.827, 21.454], [-11.044, 13.403, 21.844], [-1.371, 2.905, 21.394], [1.504, 2.29, 21.36], [-0.28, 7.289, 21.515], [-3.304, 7.589, 21.056], [-7.45, 10.231, 21.999], [-4.407, 9.758, 21.949], [-9.948, 10.77, 22.355], [-12.903, 11.309, 22.393], [0.538, 4.719, 22.16], [3.445, 4.337, 22.118], [-2.335, 5.371, 21.9], [-5.318, 5.618, 22.038], [-8.37, 11.789, 23.064], [-9.624, 6.975, 22.767], [-11.219, 11.929, 23.194], [-14.084, 12.692, 22.967], [-0.761, 5.89, 22.996], [-1.738, 1.673, 23.007], [-3.634, 6.624, 22.677], [-6.765, 6.934, 22.647]]}, "structure_relaxed_in_r2scan": {"lattice_angstrom": [[3.846, 3.846, 0.0], [-15.386, 11.539, 0.0], [1.794, 1.87, 40.338]], "species": ["Rh", "Rh", "Rh", "O", "O", "O", "O", "O", "O", "O", "Rh", "O", "O", "O", "Rh", "O", "Rh", "Rh", "Rh", "Si", "Si", "O", "O", "O", "O", "O", "O", "O", "O", "O", "O", "Si", "Si", "O", "Si", "O", "Si", "O", "O", "Si", "Si", "Si", "O", "O", "O", "O", "O", "O", "O", "Si", "Si", "Si", "Si", "Si", "Si", "Si", "Si", "Si", "Si", "Si", "Si", "Si", "Si", "Si", "Si", "Si", "Si", "Si", "Si", "Si", "Si", "Si", "Si", "Si", "Si", "Si", "Si", "Si", "Si", "Si", "Si", "Si", "Si", "Si", "Si", "Si", "Si", "Si", "Si", "Si", "Si", "Si", "Si", "Si", "Si", "Si", "Si", "Si", "Si", "Si", "Si", "Si", "Si", "Si", "Si", "Si", "Si", "Si", "Si", "Si", "Si", "Si", "Si", "Si", "Si", "Si", "Si", "Si", "Si", "Si", "Si", "Si", "Si", "Si", "Si", "Si", "Si", "Si", "Si", "Si", "Si", "Si", "Si", "Si", "Si", "Si", "Si", "Si", "Si", "Si", "Si", "Si", "Si", "Si", "Si", "Si", "Si", "Si", "Si", "Si", "Si", "Si", "Si", "Si", "Si", "Si", "Si", "Si", "Si", "Si", "Si", "Si", "O", "O", "Si", "Si", "Si", "Si", "Si", "Si", "O", "O", "O", "O", "O", "Si", "O", "O", "Si", "O", "O", "O", "Si", "Si", "Si", "Si", "O", "O", "O", "O", "O", "O", "O", "O", "O", "Rh", "O", "Si", "Rh", "Rh", "Rh", "Rh", "Rh", "O", "O", "O", "Rh", "Rh", "O", "O", "O", "O", "O", "O", "O", "Rh", "Rh", "Rh", "Rh", "Rh", "Rh", "Rh", "Rh", "O", "O", "O", "O", "O", "O", "O", "O", "O", "O", "O", "O", "O", "O", "O", "O", "Rh", "Rh", "Rh", "Rh", "Rh", "Rh", "Rh", "Rh", "O", "O", "O", "O", "O", "O", "O", "O", "O", "O", "O", "O", "O", "O", "O", "O", "Rh", "Rh", "Rh", "Rh", "Rh", "Rh", "Rh", "Rh"], "cartesian_positions_angstrom": [[-6.031, 10.838, -17.25], [-0.81, 6.009, -17.208], [-13.798, 12.386, -17.151], [-6.895, 5.37, -16.66], [0.282, 2.169, -16.163], [-3.878, 5.202, -16.671], [-1.076, 4.389, -16.234], [2.003, 4.113, -16.252], [-8.367, 7.729, -16.228], [-3.09, 2.744, -16.057], [-3.208, 7.003, -16.523], [-12.895, 11.904, -15.219], [-5.435, 7.724, -15.893], [-9.918, 10.431, -15.602], [2.238, 2.325, -15.27], [-9.601, 13.0, -15.31], [-1.524, 1.877, -15.222], [-7.138, 6.721, -15.175], [-14.425, 10.883, -14.817], [-9.694, 11.565, -14.505], [-4.808, 7.988, -14.421], [-3.275, 7.105, -14.35], [-11.939, 13.989, -13.6], [0.02, 1.054, -14.063], [-4.698, 9.539, -14.117], [-8.352, 11.291, -13.586], [-10.868, 11.58, -13.334], [-3.897, 4.467, -13.543], [-7.499, 7.94, -13.628], [-5.369, 6.774, -13.379], [0.562, 5.694, -13.27], [-3.914, 6.045, -13.225], [-11.83, 12.676, -12.673], [-1.493, 3.87, -12.839], [0.647, 1.546, -12.671], [0.954, 3.16, -12.583], [-3.04, 3.379, -12.698], [-5.974, 11.22, -12.426], [-13.375, 12.257, -12.31], [-8.205, 7.137, -12.425], [-0.026, 4.427, -12.339], [-7.549, 11.209, -12.191], [-3.929, 9.515, -11.746], [-3.343, 6.225, -11.733], [-11.183, 13.156, -11.266], [-0.428, 1.297, -11.49], [-7.946, 12.584, -11.312], [-3.531, 3.313, -11.145], [-7.742, 8.023, -11.064], [-7.715, 9.531, -10.485], [0.019, 5.728, -10.299], [-3.842, 9.048, -10.176], [-11.548, 13.938, -9.874], [-3.747, 6.601, -10.158], [-0.132, 0.98, -9.903], [-11.624, 9.478, -9.903], [-5.812, 9.605, -8.975], [-5.72, 5.813, -8.985], [-9.53, 9.662, -8.932], [-13.564, 13.38, -8.817], [-1.9, 5.846, -8.902], [-2.01, 1.781, -8.783], [-9.67, 13.517, -8.605], [-9.6, 7.674, -7.574], [-1.948, 3.846, -7.571], [-5.811, 7.709, -7.547], [-1.837, 7.759, -7.519], [-9.593, 11.491, -7.438], [1.804, 3.754, -7.408], [-13.429, 11.586, -7.325], [-7.643, 11.536, -6.138], [-3.837, 7.706, -6.185], [-7.696, 7.692, -6.142], [-0.091, 3.835, -6.096], [-3.821, 3.855, -6.124], [-11.498, 11.54, -6.059], [-0.052, -0.009, -6.102], [-11.539, 9.616, -4.76], [-3.846, 9.616, -4.76], [-7.693, 9.616, -4.76], [0.0, 5.77, -4.76], [-3.846, 5.77, -4.76], [-11.539, 13.462, -4.76], [0.0, 1.923, -4.76], [-5.77, 9.616, -3.4], [-1.923, 5.77, -3.4], [-5.77, 5.77, -3.4], [1.923, 1.923, -3.4], [-1.923, 1.923, -3.4], [-9.616, 9.616, -3.4], [-9.616, 13.462, -3.4], [-9.616, 7.693, -2.04], [-1.923, 7.693, -2.04], [-5.77, 7.693, -2.04], [1.923, 3.846, -2.04], [-1.923, 3.846, -2.04], [-9.616, 11.539, -2.04], [-13.462, 11.539, -2.04], [-3.846, 7.693, -0.68], [0.0, 3.846, -0.68], [-3.846, 3.846, -0.68], [-11.539, 11.539, -0.68], [0.0, 0.0, -0.68], [-7.693, 7.693, -0.68], [-7.693, 11.539, -0.68], [-3.846, 9.616, 0.68], [0.0, 5.77, 0.68], [-3.846, 5.77, 0.68], [-11.539, 13.462, 0.68], [0.0, 1.923, 0.68], [-7.693, 9.616, 0.68], [-11.539, 9.616, 0.68], [-1.923, 5.77, 2.04], [1.923, 1.923, 2.04], [-1.923, 1.923, 2.04], [-9.616, 9.616, 2.04], [-9.616, 13.462, 2.04], [-5.77, 5.77, 2.04], [-5.77, 9.616, 2.04], [-1.923, 7.693, 3.4], [1.923, 3.846, 3.4], [-1.923, 3.846, 3.4], [-9.616, 11.539, 3.4], [-13.462, 11.539, 3.4], [-5.77, 7.693, 3.4], [-9.616, 7.693, 3.4], [0.0, 3.846, 4.76], [-11.539, 11.539, 4.76], [0.0, 0.0, 4.76], [-7.693, 7.693, 4.76], [-7.693, 11.539, 4.76], [-3.846, 3.846, 4.76], [-3.846, 7.693, 4.76], [0.027, 5.774, 6.167], [-11.58, 13.436, 6.147], [-0.102, 1.934, 6.094], [-7.654, 9.622, 6.132], [-11.496, 9.61, 6.072], [-3.88, 5.77, 6.12], [-3.806, 9.637, 6.128], [-13.618, 13.463, 7.437], [-1.951, 5.818, 7.438], [-9.553, 13.365, 7.398], [-9.6, 9.585, 7.462], [-5.71, 9.711, 7.489], [-5.76, 5.79, 7.556], [-1.913, 1.957, 7.628], [-13.58, 11.451, 8.671], [1.872, 3.774, 8.941], [-1.936, 4.017, 8.915], [-5.659, 7.808, 8.81], [-9.492, 11.462, 8.824], [-1.962, 7.65, 8.907], [-9.572, 7.767, 8.942], [-11.595, 12.038, 9.716], [-0.016, 4.163, 10.331], [-11.552, 14.434, 9.964], [-7.544, 7.895, 10.161], [-3.895, 4.002, 10.286], [-3.857, 7.765, 10.351], [-7.624, 11.396, 10.382], [-0.829, 2.394, 11.492], [-11.888, 11.451, 11.234], [-8.101, 12.719, 11.261], [-7.086, 6.006, 11.387], [0.711, 6.158, 11.764], [-4.68, 5.83, 11.595], [-7.114, 9.544, 11.864], [-11.467, 10.168, 12.09], [-11.645, 13.991, 12.275], [-13.186, 13.625, 12.67], [-9.92, 10.011, 12.386], [-7.89, 6.525, 12.768], [0.309, 6.303, 13.391], [-4.217, 7.99, 13.303], [0.708, 1.509, 12.926], [-10.696, 12.836, 12.956], [-14.812, 11.441, 12.974], [-5.177, 9.3, 13.294], [-4.388, 5.48, 13.181], [-2.276, 6.516, 13.867], [-12.231, 10.245, 13.53], [-8.741, 10.005, 13.517], [-9.468, 12.939, 13.997], [-0.904, 5.975, 14.449], [-3.93, 6.724, 14.332], [-8.67, 11.556, 14.071], [0.34, 1.753, 14.517], [2.029, 4.119, 14.713], [-0.893, 4.399, 14.751], [-5.852, 9.419, 14.753], [-9.112, 9.134, 14.843], [-5.552, 6.707, 15.035], [-3.396, 7.449, 15.893], [-0.564, 6.747, 15.913], [-5.13, 4.806, 15.441], [-9.923, 13.583, 15.412], [-0.735, 1.034, 15.561], [0.548, 3.348, 15.794], [-12.199, 10.944, 15.785], [-2.672, 3.847, 15.558], [-11.808, 13.514, 16.175], [-5.178, 8.359, 16.316], [-1.204, 2.415, 16.366], [1.741, 2.078, 16.673], [-0.146, 0.15, 16.813], [-7.777, 8.894, 16.431], [-10.42, 9.296, 16.704], [-8.21, 6.164, 16.917], [-10.084, 11.161, 17.061], [-2.311, 4.836, 17.197], [-7.263, 10.711, 16.937], [0.678, 4.592, 17.226], [-5.156, 5.26, 17.256], [-12.796, 11.165, 17.578], [-8.471, 11.751, 18.083], [-9.396, 7.327, 17.893], [-11.3, 12.173, 18.289], [-14.13, 12.54, 18.21], [-0.688, 5.759, 17.931], [-1.593, 1.459, 18.164], [-3.545, 6.228, 17.808], [-6.474, 6.628, 17.815], [-7.638, 8.168, 18.345], [-4.834, 7.657, 18.314], [-10.642, 8.758, 18.68], [-9.686, 12.94, 19.04], [-0.018, 2.311, 18.891], [-12.591, 13.361, 19.057], [-2.908, 2.76, 18.727], [-1.914, 7.073, 18.609], [-8.77, 10.485, 19.551], [-5.9, 10.047, 19.48], [-11.577, 11.071, 19.952], [-14.47, 11.406, 19.762], [-0.932, 4.755, 19.538], [1.928, 4.296, 19.764], [-3.851, 5.26, 19.47], [-6.792, 5.654, 19.449], [-7.512, 9.119, 20.087], [-4.609, 8.708, 20.108], [-10.322, 9.722, 20.524], [-13.209, 10.201, 20.638], [0.273, 3.495, 20.443], [-12.253, 14.519, 20.525], [-2.596, 3.977, 20.225], [-5.487, 4.399, 20.22], [-9.092, 8.338, 21.332], [-6.253, 7.845, 20.871], [-8.101, 12.76, 21.353], [-11.012, 13.263, 21.736], [-1.386, 2.861, 21.294], [1.492, 2.203, 21.235], [-0.269, 7.213, 21.383], [-3.295, 7.552, 20.934], [-7.478, 10.119, 21.773], [-4.421, 9.721, 21.797], [-9.975, 10.55, 22.314], [-12.956, 11.234, 22.305], [0.55, 4.601, 22.044], [3.486, 4.319, 22.016], [-2.318, 5.323, 21.703], [-5.309, 5.52, 21.894], [-8.381, 11.665, 22.909], [-9.688, 6.922, 22.588], [-11.25, 11.763, 23.074], [-14.042, 12.731, 22.891], [-0.753, 5.813, 22.844], [-1.722, 1.622, 22.854], [-3.633, 6.539, 22.523], [-6.746, 6.869, 22.471]]}}, {"contact_face": "(001)", "contact_strains_percent": [-4.1, -4.1], "area_angstrom2": 74.0, "formula": "O72Rh31Si95", "electron_barrier_eV": 0.55, "hole_barrier_eV": 0.57, "interface_energy_J_per_m2": -6.58, "rough_electron_barriers_at_the_semiconductors_upper_and_lower_faces_from_the_field_in_its_middle_eV": [0.19, 0.92], "k_mesh": [4, 4, 1], "largest_force_eV_per_angstrom": 0.072, "relaxation_settled": true, "thickest_mixed_layer_angstrom": 3.4, "contact_atoms": 103, "contact_atoms_over_3.6_angstrom_from_the_semiconductors": 46, "structure_from_the_learned_potential": {"lattice_angstrom": [[3.846, 7.693, 0.0], [-7.693, 3.846, 0.0], [2.663, 1.547, 39.749]], "species": ["Rh", "Rh", "Rh", "Rh", "O", "O", "O", "O", "O", "O", "O", "O", "Rh", "Rh", "Rh", "O", "Rh", "O", "O", "O", "Si", "O", "O", "Si", "Si", "Si", "O", "Si", "O", "O", "Rh", "O", "Rh", "O", "O", "O", "Si", "Si", "Si", "O", "O", "Si", "Si", "Si", "Si", "Si", "Si", "Si", "Si", "Si", "Si", "Si", "Si", "Si", "Si", "Si", "Si", "Si", "Si", "Si", "Si", "Si", "Si", "Si", "Si", "Si", "Si", "Si", "Si", "Si", "Si", "Si", "Si", "Si", "Si", "Si", "Si", "Si", "Si", "Si", "Si", "Si", "Si", "Si", "Si", "Si", "Si", "Si", "Si", "Si", "Si", "Si", "Si", "Si", "Si", "Si", "Si", "Si", "Si", "Si", "Si", "Si", "Si", "Si", "Si", "Si", "Si", "Si", "Si", "Si", "Si", "Si", "Si", "Si", "Si", "Si", "Si", "Si", "O", "O", "Si", "Si", "Si", "Si", "Si", "O", "O", "O", "O", "O", "O", "Si", "O", "Si", "Si", "Si", "O", "O", "O", "Rh", "Si", "O", "O", "O", "O", "O", "Rh", "Rh", "Rh", "Rh", "O", "O", "O", "O", "O", "O", "Rh", "Rh", "Rh", "Rh", "O", "O", "O", "O", "O", "O", "Rh", "Rh", "Rh", "Rh", "O", "O", "O", "O", "Rh", "Rh", "Rh", "Rh", "O", "O", "O", "O", "O", "O", "O", "O", "O", "O", "O", "O", "Rh", "Rh", "Rh", "Rh", "O", "O", "O", "O"], "cartesian_positions_angstrom": [[-3.99, 7.756, -17.46], [-0.096, 5.713, -17.405], [-2.02, 1.946, -17.364], [-5.833, 3.688, -17.385], [-0.162, 2.35, -17.301], [-2.16, 8.23, -17.386], [-4.09, 4.398, -17.299], [1.654, 6.438, -17.347], [-3.796, 10.822, -17.354], [0.078, 8.958, -17.334], [-5.677, 6.998, -17.315], [-1.858, 5.026, -17.223], [-4.69, 9.696, -16.093], [-1.343, 9.377, -16.087], [-2.771, 3.901, -15.833], [-6.154, 4.8, -15.605], [0.839, 2.88, -15.582], [0.232, 4.94, -15.516], [2.188, 8.498, -14.957], [-3.033, 9.256, -14.937], [-1.197, 2.45, -14.756], [-4.348, 3.043, -14.746], [-1.873, 6.854, -14.655], [-0.69, 5.706, -14.321], [-5.423, 4.197, -14.296], [-2.526, 8.15, -13.876], [0.452, 6.745, -13.774], [1.559, 7.861, -13.581], [-4.594, 5.334, -13.456], [-6.511, 3.683, -13.182], [-1.556, 4.051, -13.075], [-3.779, 7.747, -12.954], [0.408, 2.28, -12.914], [-2.81, 1.526, -12.855], [-1.505, 8.797, -12.797], [2.585, 7.18, -12.542], [-3.569, 4.84, -12.242], [-0.307, 9.497, -11.995], [-7.561, 3.942, -11.938], [1.747, 4.397, -11.755], [-4.233, 3.397, -11.756], [0.112, 4.319, -11.502], [-4.354, 8.059, -11.465], [0.004, 2.156, -10.407], [-3.857, 6.09, -10.254], [-3.735, 9.91, -10.209], [-0.006, 6.223, -9.962], [-0.034, 8.66, -9.928], [-1.884, 1.822, -8.969], [-5.797, 5.767, -8.965], [-1.987, 5.839, -8.802], [2.013, 5.878, -8.805], [-1.918, 9.517, -8.785], [-1.962, 3.801, -7.596], [-5.771, 7.695, -7.552], [-5.72, 3.845, -7.545], [2.013, 7.736, -7.409], [-2.007, 7.675, -7.355], [0.013, 7.702, -6.113], [-3.828, 3.844, -6.148], [-3.927, 7.686, -6.077], [-7.61, 3.85, -6.103], [-0.024, 3.846, -6.188], [0.0, 9.616, -4.76], [-3.846, 5.77, -4.76], [-3.846, 9.616, -4.76], [0.0, 1.923, -4.76], [0.0, 5.77, -4.76], [1.923, 5.77, -3.4], [-1.923, 1.923, -3.4], [-1.923, 5.77, -3.4], [-1.923, 9.616, -3.4], [-5.77, 5.77, -3.4], [1.923, 7.693, -2.04], [-1.923, 3.846, -2.04], [-1.923, 7.693, -2.04], [-5.77, 3.846, -2.04], [-5.77, 7.693, -2.04], [-3.846, 7.693, -0.68], [-7.693, 3.846, -0.68], [0.0, 3.846, -0.68], [0.0, 7.693, -0.68], [-3.846, 3.846, -0.68], [-3.846, 9.616, 0.68], [0.0, 1.923, 0.68], [0.0, 5.77, 0.68], [0.0, 9.616, 0.68], [-3.846, 5.77, 0.68], [-1.923, 5.77, 2.04], [-1.923, 9.616, 2.04], [-5.77, 5.77, 2.04], [1.923, 5.77, 2.04], [-1.923, 1.923, 2.04], [-1.923, 7.693, 3.4], [-5.77, 3.846, 3.4], [-5.77, 7.693, 3.4], [1.923, 7.693, 3.4], [-1.923, 3.846, 3.4], [0.0, 3.846, 4.76], [0.0, 7.693, 4.76], [-3.846, 3.846, 4.76], [-3.846, 7.693, 4.76], [-3.846, 11.539, 4.76], [0.035, 5.776, 6.084], [-0.092, 9.619, 6.089], [-3.842, 5.747, 6.146], [-3.806, 9.635, 6.177], [-0.029, 1.915, 6.119], [-2.033, 1.98, 7.374], [-1.844, 5.827, 7.453], [1.922, 5.815, 7.48], [-5.81, 5.615, 7.507], [-1.889, 9.674, 7.627], [-5.61, 7.618, 8.665], [1.851, 7.803, 8.778], [-2.059, 3.884, 8.761], [-1.867, 7.702, 8.885], [-5.584, 3.826, 9.155], [-0.882, 3.335, 9.789], [3.089, 7.887, 9.846], [-3.818, 7.184, 10.016], [0.055, 7.732, 10.206], [-3.666, 4.772, 10.215], [0.604, 3.212, 10.315], [-7.231, 3.874, 10.911], [0.305, 6.238, 10.898], [0.18, 8.906, 11.33], [0.885, 1.774, 11.268], [-4.338, 7.993, 11.39], [-3.223, 4.624, 11.776], [0.41, 3.863, 11.885], [0.282, 5.479, 12.302], [-2.061, 8.343, 12.336], [-3.559, 8.908, 12.51], [-0.683, 9.16, 12.726], [0.353, 2.366, 12.858], [-1.181, 5.542, 12.993], [-1.04, 1.588, 12.98], [-4.875, 3.003, 12.962], [3.465, 7.224, 12.992], [-2.786, 5.059, 13.279], [1.441, 5.79, 13.353], [-0.033, 8.409, 14.004], [-3.53, 6.211, 14.095], [1.178, 2.695, 14.124], [-2.648, 3.908, 14.39], [-5.977, 3.528, 14.547], [-4.496, 9.058, 14.61], [-2.195, 1.72, 14.744], [-0.077, 5.835, 14.798], [-3.077, 8.546, 15.858], [-7.183, 4.099, 15.932], [-4.92, 4.486, 15.915], [-1.037, 2.646, 16.005], [-1.458, 6.037, 16.082], [-5.351, 8.058, 16.012], [-3.183, 5.222, 15.952], [0.586, 3.592, 15.941], [2.606, 7.326, 15.992], [-1.341, 9.268, 15.992], [-3.36, 2.048, 16.169], [0.886, 6.595, 16.192], [-0.852, 8.075, 17.636], [3.154, 6.191, 17.65], [-2.733, 4.256, 17.598], [1.198, 2.363, 17.578], [-0.313, 6.288, 17.705], [-4.148, 8.203, 17.578], [-2.194, 2.442, 17.654], [-6.075, 4.382, 17.55], [-1.803, 10.206, 17.595], [2.15, 8.317, 17.656], [-3.676, 6.362, 17.529], [0.155, 4.445, 17.626], [-1.267, 9.139, 19.172], [2.608, 7.231, 19.197], [-3.209, 5.336, 19.162], [0.703, 3.383, 19.179], [-3.006, 8.416, 19.186], [0.844, 6.532, 19.247], [-4.95, 4.616, 19.152], [-1.072, 2.744, 19.21], [-3.352, 2.175, 19.196], [-7.215, 4.168, 19.166], [-1.432, 5.985, 19.248], [-5.254, 7.952, 19.191], [-0.791, 8.091, 20.77], [3.069, 6.176, 20.808], [-2.778, 4.246, 20.764], [1.137, 2.349, 20.775], [-0.302, 6.278, 20.864], [-4.128, 8.195, 20.838], [-2.202, 2.422, 20.784], [-6.088, 4.397, 20.769], [-1.766, 10.251, 20.713], [2.124, 8.288, 20.76], [-3.661, 6.39, 20.756], [0.277, 4.483, 20.809]]}, "structure_relaxed_in_r2scan": {"lattice_angstrom": [[3.846, 7.693, 0.0], [-7.693, 3.846, 0.0], [2.672, 1.603, 39.649]], "species": ["Rh", "Rh", "Rh", "Rh", "O", "O", "O", "O", "O", "O", "O", "O", "Rh", "Rh", "Rh", "O", "Rh", "O", "O", "O", "Si", "O", "O", "Si", "Si", "Si", "O", "Si", "O", "O", "Rh", "O", "Rh", "O", "O", "O", "Si", "Si", "Si", "O", "O", "Si", "Si", "Si", "Si", "Si", "Si", "Si", "Si", "Si", "Si", "Si", "Si", "Si", "Si", "Si", "Si", "Si", "Si", "Si", "Si", "Si", "Si", "Si", "Si", "Si", "Si", "Si", "Si", "Si", "Si", "Si", "Si", "Si", "Si", "Si", "Si", "Si", "Si", "Si", "Si", "Si", "Si", "Si", "Si", "Si", "Si", "Si", "Si", "Si", "Si", "Si", "Si", "Si", "Si", "Si", "Si", "Si", "Si", "Si", "Si", "Si", "Si", "Si", "Si", "Si", "Si", "Si", "Si", "Si", "Si", "Si", "Si", "Si", "Si", "Si", "Si", "Si", "O", "O", "Si", "Si", "Si", "Si", "Si", "O", "O", "O", "O", "O", "O", "Si", "O", "Si", "Si", "Si", "O", "O", "O", "Rh", "Si", "O", "O", "O", "O", "O", "Rh", "Rh", "Rh", "Rh", "O", "O", "O", "O", "O", "O", "Rh", "Rh", "Rh", "Rh", "O", "O", "O", "O", "O", "O", "Rh", "Rh", "Rh", "Rh", "O", "O", "O", "O", "Rh", "Rh", "Rh", "Rh", "O", "O", "O", "O", "O", "O", "O", "O", "O", "O", "O", "O", "Rh", "Rh", "Rh", "Rh", "O", "O", "O", "O"], "cartesian_positions_angstrom": [[-3.978, 7.758, -17.398], [-0.11, 5.702, -17.351], [-2.003, 1.93, -17.288], [-5.814, 3.641, -17.317], [-0.129, 2.254, -17.209], [-2.128, 8.181, -17.33], [-4.063, 4.35, -17.236], [1.672, 6.349, -17.288], [-3.808, 10.859, -17.268], [0.083, 8.946, -17.3], [-5.679, 7.014, -17.267], [-1.879, 5.05, -17.152], [-4.666, 9.696, -16.006], [-1.326, 9.332, -16.015], [-2.77, 3.892, -15.73], [-6.13, 4.781, -15.565], [0.848, 2.882, -15.552], [0.17, 4.89, -15.494], [2.166, 8.514, -14.952], [-3.017, 9.252, -14.882], [-1.184, 2.43, -14.612], [-4.346, 3.003, -14.684], [-1.901, 6.844, -14.658], [-0.756, 5.661, -14.284], [-5.443, 4.145, -14.246], [-2.527, 8.121, -13.831], [0.416, 6.711, -13.809], [1.529, 7.808, -13.601], [-4.653, 5.311, -13.409], [-6.492, 3.557, -13.154], [-1.534, 4.04, -12.952], [-3.794, 7.714, -12.939], [0.451, 2.273, -12.814], [-2.82, 1.455, -12.837], [-1.504, 8.733, -12.741], [2.58, 7.105, -12.611], [-3.576, 4.827, -12.238], [-0.299, 9.457, -11.963], [-7.599, 3.937, -11.994], [1.746, 4.357, -11.766], [-4.206, 3.365, -11.748], [0.139, 4.314, -11.369], [-4.356, 8.039, -11.444], [0.008, 2.164, -10.374], [-3.843, 6.077, -10.226], [-3.743, 9.926, -10.237], [-0.017, 6.249, -9.923], [-0.032, 8.668, -9.874], [-1.89, 1.844, -8.942], [-5.791, 5.754, -8.946], [-1.995, 5.838, -8.769], [2.022, 5.866, -8.797], [-1.933, 9.531, -8.781], [-1.969, 3.804, -7.571], [-5.769, 7.686, -7.548], [-5.725, 3.841, -7.529], [2.007, 7.735, -7.413], [-2.015, 7.689, -7.35], [0.009, 7.706, -6.117], [-3.835, 3.844, -6.133], [-3.93, 7.686, -6.071], [-7.621, 3.846, -6.102], [-0.023, 3.847, -6.183], [0.0, 9.616, -4.76], [-3.846, 5.77, -4.76], [-3.846, 9.616, -4.76], [0.0, 1.923, -4.76], [0.0, 5.77, -4.76], [1.923, 5.77, -3.4], [-1.923, 1.923, -3.4], [-1.923, 5.77, -3.4], [-1.923, 9.616, -3.4], [-5.77, 5.77, -3.4], [1.923, 7.693, -2.04], [-1.923, 3.846, -2.04], [-1.923, 7.693, -2.04], [-5.77, 3.846, -2.04], [-5.77, 7.693, -2.04], [-3.846, 7.693, -0.68], [-7.693, 3.846, -0.68], [0.0, 3.846, -0.68], [0.0, 7.693, -0.68], [-3.846, 3.846, -0.68], [-3.846, 9.616, 0.68], [0.0, 1.923, 0.68], [0.0, 5.77, 0.68], [0.0, 9.616, 0.68], [-3.846, 5.77, 0.68], [-1.923, 5.77, 2.04], [-1.923, 9.616, 2.04], [-5.77, 5.77, 2.04], [1.923, 5.77, 2.04], [-1.923, 1.923, 2.04], [-1.923, 7.693, 3.4], [-5.77, 3.846, 3.4], [-5.77, 7.693, 3.4], [1.923, 7.693, 3.4], [-1.923, 3.846, 3.4], [0.0, 3.846, 4.76], [0.0, 7.693, 4.76], [-3.846, 3.846, 4.76], [-3.846, 7.693, 4.76], [-3.846, 11.539, 4.76], [0.031, 5.782, 6.083], [-0.085, 9.614, 6.081], [-3.85, 5.74, 6.154], [-3.807, 9.633, 6.171], [-0.03, 1.917, 6.118], [-2.03, 1.967, 7.374], [-1.841, 5.8, 7.459], [1.92, 5.821, 7.476], [-5.822, 5.613, 7.509], [-1.883, 9.656, 7.608], [-5.652, 7.629, 8.659], [1.852, 7.796, 8.775], [-2.064, 3.86, 8.767], [-1.88, 7.694, 8.88], [-5.573, 3.804, 9.134], [-0.929, 3.281, 9.827], [3.081, 7.918, 9.843], [-3.85, 7.206, 9.997], [0.05, 7.696, 10.191], [-3.678, 4.808, 10.185], [0.577, 3.184, 10.318], [-7.225, 3.845, 10.892], [0.248, 6.189, 10.872], [0.196, 8.849, 11.333], [0.902, 1.743, 11.234], [-4.339, 8.015, 11.372], [-3.244, 4.693, 11.75], [0.423, 3.822, 11.886], [0.277, 5.435, 12.278], [-2.059, 8.35, 12.324], [-3.56, 8.914, 12.518], [-0.675, 9.15, 12.713], [0.38, 2.283, 12.851], [-1.17, 5.484, 12.996], [-1.076, 1.623, 12.915], [-4.842, 2.998, 12.927], [3.515, 7.28, 13.002], [-2.793, 5.069, 13.264], [1.439, 5.794, 13.309], [-0.059, 8.399, 14.014], [-3.488, 6.251, 14.09], [1.169, 2.635, 14.138], [-2.708, 3.914, 14.378], [-5.921, 3.602, 14.529], [-4.521, 9.038, 14.58], [-2.188, 1.74, 14.7], [-0.066, 5.88, 14.758], [-3.083, 8.612, 15.842], [-7.15, 4.081, 15.927], [-4.921, 4.585, 15.912], [-1.061, 2.717, 15.972], [-1.423, 6.0, 16.076], [-5.287, 7.948, 15.978], [-3.167, 5.256, 15.934], [0.589, 3.634, 15.931], [2.614, 7.357, 15.944], [-1.321, 9.31, 15.957], [-3.316, 1.991, 16.162], [0.87, 6.68, 16.156], [-0.956, 8.097, 17.611], [3.052, 6.175, 17.606], [-2.784, 4.256, 17.572], [1.103, 2.39, 17.55], [-0.306, 6.357, 17.684], [-4.132, 8.223, 17.566], [-2.176, 2.458, 17.619], [-6.069, 4.439, 17.538], [-1.712, 10.281, 17.562], [2.274, 8.368, 17.631], [-3.582, 6.413, 17.509], [0.254, 4.536, 17.605], [-1.264, 9.199, 19.144], [2.626, 7.239, 19.16], [-3.182, 5.352, 19.139], [0.707, 3.448, 19.155], [-3.035, 8.557, 19.178], [0.82, 6.662, 19.223], [-4.972, 4.758, 19.132], [-1.081, 2.848, 19.173], [-3.301, 2.111, 19.159], [-7.165, 4.112, 19.146], [-1.396, 5.975, 19.225], [-5.198, 7.877, 19.179], [-0.856, 8.127, 20.749], [2.956, 6.152, 20.806], [-2.812, 4.242, 20.729], [1.058, 2.378, 20.751], [-0.301, 6.338, 20.846], [-4.104, 8.213, 20.82], [-2.18, 2.45, 20.74], [-6.079, 4.454, 20.751], [-1.654, 10.343, 20.695], [2.228, 8.341, 20.716], [-3.562, 6.429, 20.73], [0.374, 4.567, 20.798]]}}], "notes_on_the_results": {"notes": ["the relaxation of cell 1 stopped before it had settled, so those values aren't a fully relaxed interface's", "at hole barriers under 0.25 eV the Fermi level is inside r²SCAN's own valence band, whose holes may hold the barrier up", "in all of its cells the two crystals have mixed, so the interface isn't abrupt: the barrier there is that of the mixed layer found, and not of the contact's own crystal and face, and the interface energy includes the heat of that reaction, as far as this thin cell and short search let it go", "the search could add or remove atoms at the chemical potentials given, as if from a reservoir, and the interface energy includes what that gained; had the two crystals been their only source, with pure elements left over, the same cells would give −5.69 J/m², or less if those elements reacted in turn"]}, "run_times": ["structure search with the learned potential PET-MAD, 5 runs (198 to 271 atoms): 639 to 1,377 s each on 16 vCPUs (AMD EPYC, Intel Xeon).", "r²SCAN relaxation in our DFT code, 2 runs (198 to 271 atoms): 236 to 3,847 s each on 16 vCPUs (AMD EPYC).", "r²SCAN single point in our DFT code (271 atoms): 746 s on 60 vCPUs (Intel Xeon).", "r²SCAN single point in our DFT code (198 atoms): 318 s on 16 vCPUs (AMD EPYC)."]}